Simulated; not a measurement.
{"formula": "ZrO2", "space_group": "Pca2_1", "property": "point defect", "of": {"defect": "Zn on Zr's site"}, "method": {"name": "DD-RSH-CAM supercell at one k-point, with the atoms relaxed from where r²SCAN left them after a search in PBEsol, and corrected for its size, with r²SCAN's changes of energy in a larger supercell of 192 atoms", "program": "VASP 6.6.1, with our DFT code for the band gap and the permittivities, and pydefect 0.10.1 for the correction", "known_error": "This sort of defect wasn't checked systematically, but donors' levels deeper than 0.1 eV were 0.4 eV from measured ones on average, and anion vacancies' 0.2 eV; those tests had no larger supercell and no relaxation in the hybrid. This method failed a later check on impurities of many sorts, though it would have passed without the cases in Ge. It missed 6 of 24 measured levels, and we allowed at most a fifth. With each missed one put at a band edge, it was off by 19% of the gap on average, and a guess of mid-gap by 28%. That leaves out 82 more, which it hadn't settled or hadn't been run for. Of the 17 in hosts other than Ge it missed 3, and was off by 14%, against that guess's 25%."}, "notes": ["Charges from +2 to −2 were calculated, in a supercell of 96 atoms whose images lie 10.6 Å apart. There, at one mean-value k-point, away from Γ, VASP relaxed 55 defect structures with PBEsol, and then, with r²SCAN, the best at each charge that the defect held. A relaxation stops, often at its first step in the second functional, once it is predicted to gain under 4 meV more in the first or 8 meV in the second, and that gain is counted. One that runs out of steps may have up to 50 meV left. The size correction (after Kumagai and Oba) uses a static permittivity of 22 to 28 by axis.", "The remaining notes are on the crystal's structure and ground state.", "The gap in r²SCAN is typically 20 to 30% too narrow, by our tests."], "caution": "Some of these results are doubtful; see the notes after them.", "structure": {"cell": {"a": 5.287, "b": 5.073, "c": 5.098}, "sites": [["Zr", "4a", 0.0306, 0.2336, 0], ["O", "4a", 0.1342, 0.4323, 0.3582], ["O", "4a", 0.2294, 0.9637, 0.7512]], "relaxed_in": "r²SCAN", "starting_structure": "a calculated one from the Materials Project"}, "values": {"stable_charges": null, "transition_levels": null}, "ground_state": {"method": "r²SCAN", "program": "our DFT code", "energy_above_hull_meV_per_atom": 17, "magnetic_order": "none"}, "notes_on_the_results": {"notes": ["VASP then relaxed the perfect cell and six of the defect's structures in DD-RSH-CAM, on the same lattice. The perfect cell's atoms moved by up to 0.06 Å, which gained 0.17 eV, and the defect's structures were given the same moves beforehand. The valence-band top is the perfect cell's highest level, moved by r²SCAN's step from its k-point to the true top. The gap of 6.44 eV is DD-RSH-CAM's by our DFT code on r²SCAN's structure, plus the 0.04 eV by which relaxing widened it at the cell's k-point. DD-RSH-CAM's share of exact exchange falls from 100% at short range to 20% at long range, which is the inverse of the crystal's electronic permittivity, and is half way between at 0.3 Å. Where a band edge is made of d levels whose shell isn't full, DD-RSH-CAM's gap can be far too wide: by 1 to 3 eV in the monoxides from MnO to NiO (Liu et al., 2020, J. Phys.: Condens. Matter 32, 015502). In our tests it is 0.7 eV too wide in TiO₂, whose shell is empty, and in LiCoO₂, whose cobalt has no moment, it is 6.5 eV where HSE06 gives 4.2.", "With r²SCAN, VASP also relaxed the states that are stable or nearly so in a larger supercell, of 192 atoms whose images lie 14.4 Å apart, and corrected them likewise. That changed their energies by 0.00 eV at +2, +0.06 eV at +1, −0.02 eV at 0, +0.02 eV at −1 and +0.01 eV at −2. DD-RSH-CAM wasn't run in that cell, and its energies at those charges are given the same changes.", "Its levels in DD-RSH-CAM aren't settled, since not every run finished soundly.", "Counting from the valence-band top, the study from r²SCAN's energies, in HSE06's gap of 5.5 eV, has (+2/0) at 0.25 eV; (0/−2) at 1.29 eV. That puts (+2/0) 5.24 eV and (0/−2) 4.20 eV below HSE06's conduction-band bottom.", "These further numbers aren't settled. By DD-RSH-CAM's own states, at +1, 0, −1 and −2, (+1/0) lies 0.88 eV above the valence-band top, the metastable (−1/−2) lies 1.90 eV above the valence-band top and (0/−2) lies 2.08 eV above the valence-band top.", "This defect has settled charges or levels only in r²SCAN, so no other functional confirms them.", "Across a series of dopants on Zr's site in this crystal, r²SCAN, HSE06 and DD-RSH-CAM agree on the trend of the levels that all three give as values. Among 12 dopants, 24 pairs of those levels have the same charges and lie at least 5% of the gap apart in some functional, and all three put 24 of these pairs in the same order. That leaves out any level that one of them doesn't settle, on which they may agree less. On whether a dopant can turn positive, negative, both or neither anywhere in the gap, they agree for 9 of the 10 whose stable charges all three give.", "The remaining notes are on the crystal's structure and ground state.", "The crystal lies 17 meV per atom above another structure of this formula, a measured one (COD 2300296) in space group P2_1/c."]}, "run_times": {"this_property": ["Our DFT code, r²SCAN DFPT permittivity and Born charges with their ground state (12 atoms, 72 k-points, further k-points of its own for the field's response): 13 s on 16 vCPUs (Intel Xeon).", "Our DFT code, RPA@r²SCAN dielectric matrix at one q-point with its ground state (12 atoms, 4 k-points, 1,227 empty bands, 150 eV screening cutoff): 19 s on 16 vCPUs (AMD EPYC).", "Our DFT code, DD-RSH-CAM single point (12 atoms, 36 k-points): 30 s on 16 vCPUs (Intel Xeon).", "Our DFT code, DD-RSH-CAM's screened stand-in single point with band energies (12 atoms, 36 k-points, bands at 8 k-points): 47 s on 16 vCPUs (Intel Xeon).", "Our DFT code, r²SCAN single point (12 atoms, 72 k-points): 4 s on 4 vCPUs (AMD EPYC).", "Our DFT code, HSE06 single point with band energies (12 atoms, 36 k-points, bands at 8 k-points): 55 s on 16 vCPUs (Intel Xeon).", "Our DFT code, r²SCAN single point with band energies (12 atoms, 128 k-points, bands at 4 k-points): 6 s on 4 vCPUs (AMD EPYC).", "Our DFT code, r²SCAN DFPT Γ-point phonons, permittivity and Born charges with their ground state (12 atoms, 72 k-points, further k-points of its own for the field's response): 13 s on 16 vCPUs (AMD EPYC).", "pydefect, finite-size charge corrections, 55 runs: 2 to 5 s each on 4 vCPUs, summing to 2.6 min.", "Its runs, timed or not, include those on the perfect crystal, and the semilocal search for the defect's structures."]}}